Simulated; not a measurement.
{"formula": "Y3BiS6", "space_group": "P2_1/m", "property": "refractive index and optical absorption", "method": {"name": "r²SCAN with spin–orbit coupling, by independent particles, with the shift that would give HSE06's gap without the coupling, and without excitons, local fields or phonons", "program": "dft", "known_error": "In our tests it missed 15 measured gaps of compounds of Tl, Pb or Bi by 0.4 eV on average, mostly too low, and eight refractive indices were 4% too high."}, "notes": ["Each transition is smeared by 0.1 eV, which limits how well an onset is placed.", "The remaining notes are on the crystal's structure and ground state.", "Without spin–orbit coupling, the gap in r²SCAN of a compound of Pb, Bi or Po can be far wider than the real one, as it is in PbTe and Bi₂Te₃.", "With spin–orbit coupling a gap in r²SCAN is usually too narrow, so it needn't be nearer the real one than the gap without."], "structure": {"cell": {"a": 11.159, "b": 4.013, "c": 11.349, "beta": 108.99}, "sites": [["Y", "2e", 0.0684, 0.25, 0.1665], ["Y", "2e", 0.3387, 0.25, 0.9179], ["Y", "2e", 0.8288, 0.25, 0.5026], ["Bi", "2e", 0.472, 0.25, 0.3146], ["S", "2e", 0.0188, 0.25, 0.3855], ["S", "2e", 0.1027, 0.25, 0.9366], ["S", "2e", 0.3868, 0.25, 0.5341], ["S", "2e", 0.581, 0.25, 0.9098], ["S", "2e", 0.6949, 0.25, 0.2535], ["S", "2e", 0.7668, 0.25, 0.7218]], "relaxed_in": "r²SCAN", "starting_structure": "a calculated one from the Alexandria database"}, "values": {"refractive_index_at_long_wavelengths": 2.78, "electronic_permittivity": 7.71, "refractive_index_at_589_nm": 3.22, "refractive_index_at_589_nm_by_polarisation": {"at 45° from a": 3.11, "at 26° from c": 3.26, "along b": 3.29}, "birefringence_at_long_wavelengths": 0.08, "birefringence_at_589_nm": 0.18, "abbe_number": null, "onset_of_direct_absorption_at_1_per_μm_eV": 2.14, "onset_above_band_gap_eV": 0.06, "onset_of_direct_absorption_at_10_per_μm_eV": 2.54, "direct_absorption_at_589_nm_per_μm": 0, "efficiency_of_an_ideal_solar_cell_0.5_μm_thick_by_direct_absorption_percent": 18.9}, "ground_state": {"method": "r²SCAN", "program": "dft", "energy_above_hull_meV_per_atom": 24, "magnetic_order": "none"}, "notes_on_the_results": {"notes": ["Every transition is moved up by 0.46 eV, which without the coupling would make the least direct gap 2.65 eV, as in HSE06. The coupling narrows r²SCAN's least direct gap by 0.53 eV, to 1.67 eV, which the shift makes 2.12 eV. It narrows r²SCAN's band gap by 0.57 eV, and the same change turns the 2.65 eV in HSE06 into 2.08 eV.", "The polarisations' onsets lie close together: their spread, from where one reaches 1 per μm to where all do, is 0.06 eV.", "Up to 9 eV, the mean ε₂, smoothed, has peaks of 7.1 at 3.3 eV and 12 at 4.7 eV.", "The mean index rises by 0.3904 from 656 to 486 nm, for an Abbe number of 5.7, which doesn't count, since the crystal absorbs at or near those wavelengths.", "Sunlight (AM1.5G) offers 12.9 mA/cm² above the band gap of 2.08 eV, of which a film 500 nm thick on a mirror, with no reflection at its front, absorbs 11.6. With only the radiative loss of a perfect absorber with that gap, a film's efficiency would be 18.9%.", "Without the coupling, by the same functional and shift, absorption would reach 1 per μm at 2.89 eV, which is 0.24 eV above its band gap of 2.65 eV; the spread between polarisations would be 0.23 eV; the index at 589 nm would be 2.95; a film's efficiency would be 6.3%."]}, "run_times": {"this_property": ["r²SCAN single point (20 atoms, 20 k-points): 15 s on 4 vCPUs (AMD EPYC).", "HSE06 single point with band energies (20 atoms, 20 k-points, bands at 6 k-points): 31 s on 32 vCPUs (AMD EPYC).", "r²SCAN+SOC single point with band energies (20 atoms, 20 k-points, with a search for the band edges over many further k-points): 30 s on 16 vCPUs (AMD EPYC).", "r²SCAN+SOC single point with independent-particle optics (20 atoms, 70 k-points, 560-point k-mesh for the optics, 238 empty bands): 49 min on 32 vCPUs (AMD EPYC).", "r²SCAN single point with independent-particle optics (20 atoms, 70 k-points, 560-point k-mesh for the optics, 119 empty bands): 3.2 min on 16 vCPUs (AMD EPYC).", "r²SCAN single point with independent-particle optics (20 atoms, 40 k-points, 119 empty bands): 21 min on 4 vCPUs (AMD EPYC).", "Together these used 29 vCPU-hours."]}}